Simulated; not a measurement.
{"formula": "I", "space_group": "Cmce", "property": "sound speeds, the Debye temperature, and rough estimates of the thermal conductivity", "method": {"name": "Christoffel's equation for sound, starting from the crystal as relaxed in MS2", "program": "VASP 6.6.1", "run_in": "MS2", "by_quantity": ["Debye temperature, longitudinal speed of sound, transverse speed of sound: MS2, from the elastic constants"], "in_general": "The elastic constants, from strained cells in the ground state's own method, give the speeds and the Debye temperature. Cahill's model gives the conductivity of a glass, and Slack's formula a rough one for the crystal, with no scattering calculated and the anharmonicity guessed from Poisson's ratio. In our test on 51 measured crystals, with r²SCAN's elastic constants, Slack's was typically off by a factor of 2.6, either way. The ground state's own program gives the stresses. Our own scripts fit the elastic constants to them, and apply the published formulas."}, "caution": "Some of these results are doubtful; see the notes after them.", "structure": {"cell": {"a": 7.941, "b": 4.56, "c": 9.906}, "sites": [["I", "8f", 0, 0.1518, 0.1198]], "relaxed_in": "MS2", "starting_structure": "a measured one from the Crystallography Open Database"}, "values": {"longitudinal_sound_speed_of_a_polycrystal_in_km/s": 1.74, "shear_sound_speed_of_a_polycrystal_in_km/s": 1.06, "Debye_mean_of_the_sound_speeds_in_km/s": 0.96, "highest_sound_speed_in_any_direction_in_km/s": 2.97, "lowest_sound_speed_in_any_direction_in_km/s": 0.53, "acoustic_impedance_of_a_polycrystal_in_MRayl": 8.2, "Debye_temperature_from_the_elastic_constants_in_K": 80, "least_lattice_thermal_conductivity_at_300_K_by_Cahill's_model_in_W/(m_K)": 0.17, "lattice_thermal_conductivity_at_300_K_by_Slack's_formula_in_W/(m_K)": 0.6}, "notes_on_the_results": {"notes": ["Sound, from the elastic constants by VASP's MS2: in a polycrystal 1.74 km/s lengthwise and 1.06 in shear, from a bulk modulus of 7.1 GPa, a shear modulus of 5.3 GPa and a density of 4.70 g/cm³. Its acoustic impedance is 8.2 MRayl.", "The three waves' speeds in km/s are 1.15, 0.81 and 0.53 along a; 2.08, 1.76 and 0.81 along b; 2.70, 2.08 and 0.53 along c. Over all directions they range from 0.53 to 2.97.", "Debye temperature: 80 K, from a mean speed of 0.96 km/s, which is over the single crystal's directions and weights the slowest waves most.", "Cahill's model gives 0.17 W/(m K) at 300 K for the conductivity that its lattice would have as a glass, which is roughly the least that it could have.", "Slack's formula gives 0.6 W/(m K) at 300 K, for 4 atoms in the primitive cell and a Grüneisen parameter of 1.30, which is only guessed from Poisson's ratio, 0.20. No scattering of phonons was calculated.", "Its strongest bonds join up in one direction at most, so the forces between its chains, molecules, ions or lone atoms set most of its speeds. Vibrations, which are left out, would soften those forces. Cahill's model counts every atom, and so can be too high for a crystal of stiff molecules. MS2 has no long-range dispersion forces, so any speed that rests on contacts between neutral layers, chains or molecules is unsure."], "on_the_method": {"caveats": ["Its strongest bonds join up in one direction at most, so the forces between its chains, molecules, ions or lone atoms set most of its speeds. Vibrations, which are left out, would soften those forces. Cahill's model counts every atom, and so can be too high for a crystal of stiff molecules. MS2 has no long-range dispersion forces, so any speed that rests on contacts between neutral layers, chains or molecules is unsure."]}}, "run_times": {"this_calculation": ["The learned potential PET-OMat, finite-difference Hessian to precondition DFT's relaxation, 7 runs (4 atoms): 10 to 18 s each on 4 vCPUs (Intel Xeon), summing to 96 s.", "VASP, MS2 relaxation in a fixed cell for the elastic constants, 6 runs (4 atoms, 147 k-points): from 55 s (2 steps) to 96 s (5 steps) on 16 vCPUs, summing to 7.3 min.", "VASP, MS2 relaxation in a fixed cell for the elastic constants (4 atoms, 147 k-points, 2 steps): 49 s on 4 vCPUs (Intel Xeon).", "Together these used 2.1 vCPU-hours."]}}